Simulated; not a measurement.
{"film": "Rh", "face": "Rh(111)", "precursor": "RhF6", "co_reactants": ["HCHO"], "about": "A calculated cycle of thermal atomic layer deposition (ALD), in growth on one face of the film itself, so it says nothing of nucleation on another material. Its values are calculated, and use a measurement only where they say so. The precursor and the process may never have been tried, and volatility wasn't calculated. * marks an adsorbed species, (g) a gas and (s) a solid. Formulas show which atoms are joined, and no multiple bonds.", "caveat": "In rev-vdW-DF2's tests of this slab with Cl, CO and an adatom, a finer k-mesh than the energies' moved an energy of adsorption by up to 0.01 eV (0.6%), a wider cell (where the site was the same) by 0.04 eV (2.1%), and more held layers by 0.06 eV (3.0%), where the percentages are of those energies' mean size. The clean slab has no moment in rev-vdW-DF2, but r²SCAN+rVV10 has a magnetic state that is 3 meV an atom lower, which isn't used.", "series": ["Thermal ALD on Rh(111) with HCHO, in which the metal's precursor changes", "Thermal ALD on Rh(111) from RhF6, in which the co-reactant changes", "Thermal ALD from RhF6 and HCHO, in which the film or its face changes"], "conditions": "RhF6 at 10 Pa for 2 s, then HCHO at 100 Pa for 10 s, each followed by 5 s in vacuum.", "method": {"slab": "The slab was cut from the crystal at rev-vdW-DF2's lattice (a = 3.811 Å), and is 6.6 Å thick, with its lowest 50% of atoms held.", "dft": "Plane-wave PAW DFT in our DFT code. Each adsorbed fragment and each step was calculated alone on a slab about 11 to 14 Å wide. Learned potentials proposed poses and paths, and rev-vdW-DF2 gave the structures and the adsorbates' harmonic vibrations. r²SCAN+rVV10, optB88-vdW and RPBE are single points on those. optB88-vdW is close kin to rev-vdW-DF2, so their agreement shows little. RPBE has no dispersion, and can leave a molecule unbound on those structures, which acts as a false barrier to its landing, so its kinetics means little for bulky precursors. r²SCAN+rVV10 would make this slab a magnet, so for states with a moment it ran without spin, and rev-vdW-DF2's change with spin was added. ", "network": "The steps were listed by rule: the loss of each ligand, the scissions of small fragments, chosen transfers of H and of ligands, and the ways to volatile products. A step outside that list may be faster. A metal complex or silane that any of our cycles doses is taken only in the pose in which it lands, even where a step makes it on the face. Some have a form that is lower by 0.2 to about 2 eV, so such a step can be far too slow. No step here joins C* to C2*, which can matter. ", "rates": "Harmonic transition-state theory, on the adsorbates' own modes less a saddle's lowest, with those under 50 cm⁻¹ raised to that, and ideal gases with their full entropy. There's no tunnelling, and equivalent paths count once. Diffusion and a molecule's landing in its adsorbed state are assumed to have no barrier. An atom joins or leaves a solid, with no barrier, as a bare adatom. On a flat face a lone one usually lies well above the solid, so the last ligand may leave more easily at a real step or island. A metal atom can also do so with one of the face's O, as at a kink, and in a further run with one halogen. Either can give etching, which may or may not be real. Where DFT's layers of a compound film's own elements, or of Al or Zn, gather into islands, atoms also pass straight between those and the solids, which can speed etching as well as growth, though a step's values are a lone adatom's. Other atoms first have to leave theirs.", "simulation": "Our own mean-field rate equations, with 15 sites a nm² and nothing fitted to measurements, ran from the clean face for up to 100 cycles. Residues can go on building up for thousands, so even a growth that isn't marked as still changing may later fall, or stop. By-products never return, one with a metal, Si or B but no C or H leaves no faster than its vapour pressure in that functional allows (where it isn't also a reactant, and the calculated solids and 100 Pa of O2 can make it up; RPBE's is often many powers of ten above the others', and can give false etching), and the face keeps its structure. In a cycle, residues stay on top and block the face, and a solid that their chemical potentials favour is only noted. The precursor was also run by itself, on the steps that all its cycles on this face share, and once more with its metal's carbides, nitrides, oxides and phosphides free to grow and one atomic layer of the film within reach. Any carbon of its own can also become graphite, with no barrier, in a third such run, and in no other. In those three its own O, and its N except on a nitride, are crowded as its other fragments are. No other solid has a surface of its own, so the model can miss the growth of an oxide that ends a real window. The cycles ended sooner only where they repeated exactly, or were very slow to integrate. Any others are marked as still changing if their deposit varied by over 5% plus 0.005 atoms a nm² in the last 30, unless they swing. A swing's mean can depend on the time steps. Bare foreign adatoms that are under 1e-20 a site name no solid, unless the face also holds islands of them, or bare carbon chains.", "crowding": "A fragment's binding weakens as in DFT's layers of it, or of one with the same two or more atoms other than H, and steeply beyond the densest, which a small cell can make too sharp for a large ligand. Any other, and NH3, is raised by the layer's spreading pressure times its van der Waals footprint, and if it's volatile by at most its binding. Any attraction in DFT's layers is left out, unless single atoms gather into islands. A gas with a calculated vapour pressure counts as volatile above 1e-4 Pa, a sharp switch that can itself start or stop the growth. Only this cycle's own layers lend their curves, so another cycle on this face may crowd the same fragment differently. A molecule that may lie on top of the layer takes almost no room, so one that evaporates slowly can pile up past a layer. A metal complex's saddle is raised as its reactants are, and any other by the mean of its two sides. There are no hydrogen bonds between unlike species, so NH3 and H2O are hindered too much. In 5678 of our rev-vdW-DF2 calculations of a fragment or a saddle in a layer of another, made after this rule was chosen, the mean rise was 0.52 eV, and 0.80 eV by this rule, whose mean error was 0.50 eV (77% of the rises' mean size). 40% of those layers were of O, CO, Cl or F, and 75% on pure metals. A full layer can jam, since a step's products need their whole size in it, which can give a false lack of growth. Growth can be very sensitive to those sizes: making one residue 7% smaller cut one cycle's a hundredfold, and giving fragments that differ only in H their own sizes, in place of one, moved some onsets by over 200 K, in several functionals alike. The model also assumes that H crowds only H, that bare metal atoms crowd only each other, that a co-reactant's own O, N, halogen, Si, B, Al or Zn species crowd only each other (but for O beside a halide or oxide precursor), and that all the rest crowd each other. In DFT's layers those groups do crowd each other. The assumption stands in for a real layer's defects and for reactions on top of it, so the groups' amounts can add up to more than a real face holds. One further run has a single group."}, "checks_against_measurements": ["This model missed our pass mark against published processes (70% of each outcome right, and temperatures within 50 K, better than guessing their median and 75% in order). So did an earlier version, whose cases guided its changes. It ran at its own doses, on flat faces, and is fitted to no case, but wasn't built blind to any. Growth counted, self-limited or not, at any temperature that the paper tried, unless one foreign solid stayed favoured. The figures are rev-vdW-DF2's. Its new cases are too few for a pass. Of 6 processes that grew the metal, it grew it in 3, but all of those are just old cases with one more dose. In 6 that grew an oxide or a nitride, it grew no metal, but nothing else either. For 7 precursors, its temperatures of decomposition were a mean 219 K from the published ones (42% of the absolute temperature; +162 K with its sign), or 120 K (23%; +40 K) if their carbon can become graphite, against 85 K for guessing their median. Many of the published ones are only upper bounds, and one is disputed. On the old cases, which are no test of the changes, it grew the metal in 19 of the 24 that did (RPBE in 4, and rev-vdW-DF2 in 2 if every adsorbate crowds every other), and wrongly in 3 of the 11 that didn't. It was off by 78 K (16%; +58 K) in 18 lowest reported temperatures of growth, against 47 K for guessing, and by 267 K (50%; +255 K) in 8 of decomposition, or 126 K (24%; +37 K) with graphite, against 86 K. Temperatures outside 50 to 650 °C count as those ends, and without graphite 9 of the 15 precursors didn't decompose below 650 °C. Most of the processes that grew the metal burn the ligands of Ru, Rh or Ir, and none confirms the model's growth from a chloride, or of a silicide or an aluminide.", "Against the tabulated enthalpies of 26 whole reactions of 12 precursors (halides, carbonyls and RuO₄), for each molecule of precursor, the mean absolute error was 1.57 eV (47% of the mean size) in rev-vdW-DF2, 1.59 (47%) in r²SCAN+rVV10, 1.94 (57%) in optB88-vdW and 1.76 (52%) in RPBE. Every one was too far uphill in every method, so the methods' spread doesn't show this error. VASP repeated three of them in all but RPBE, and was a further 0.05 to 0.36 eV uphill (2% to 13% of the error). In rev-vdW-DF2, 93 differences between them of over 0.3 eV (5.1 on average) were 15% off, and 95% had the right sign. So rev-vdW-DF2 missed our pass mark (0.5 eV and 15%). For 3 that burn two precursors' ligands, the mean absolute error was 5.53 eV (8.9% of the mean size) in rev-vdW-DF2, 4.46 (7.1%) in r²SCAN+rVV10, 5.67 (9.1%) in optB88-vdW and 4.88 (7.8%) in RPBE. So rev-vdW-DF2 missed our pass mark (the same).", "Against 15 barriers of small molecules on Ru, Rh, Ir and NiAl, derived from measurements (three are those of functionals that match molecular beams, one of them RPBE), the mean absolute error was 0.41 eV (46% of the mean size) in rev-vdW-DF2, 0.50 (55%) in r²SCAN+rVV10, 0.35 (39%) in optB88-vdW and 0.16 (18%) in RPBE. On average rev-vdW-DF2 put the 7 from the gas 0.56 eV (77%) too low, the 5 splittings on the surface 0.29 eV (31%) too low and the 3 recombinations 0.28 eV (22%) too high. In rev-vdW-DF2, 29 differences between them of over 0.2 eV (0.87 on average) were 58% off, and 86% had the right sign. So rev-vdW-DF2 missed our pass mark (0.2 eV and 25%, with differences under 50% off and 85% right in sign). RPBE met it. Trends between faces are barely tested. No measured case had a halogen, a precursor or a large ligand, or was on Mo or a silicide.", "Against 9 binding energies of H, O and small molecules on Ru, Rh and Ir, derived from measurements, the mean absolute error was 0.33 eV (29% of the mean size) in rev-vdW-DF2, 0.49 (43%) in r²SCAN+rVV10, 0.33 (29%) in optB88-vdW and 0.29 (25%) in RPBE. In rev-vdW-DF2, all of them were too strong. RPBE's error is mostly that of NH₃ and two alkanes, which it binds too weakly or not at all. In rev-vdW-DF2, 7 differences between them of over 0.2 eV (0.61 on average) were 25% off, and 100% had the right sign. So rev-vdW-DF2 missed our pass mark (0.2 eV and 25%, with differences under 50% off and 85% right in sign). Trends between faces are barely tested. No measured case had a halogen, a precursor or a large ligand, or was on Mo or a compound."], "this_network": {"fragments": 43, "steps": {"with a saddle": 64, "with no saddle on their lowest proposed path": 1, "with an estimated top": 1, "dropped, since a fragment of theirs falls apart by itself": 1, "left out for want of a value": 1}, "layers": 11, "left_out": ["RhF6* + H* → RhF5* + HF*"]}, "how_steps_are_given": "Each functional's list is the reaction energy and the barrier (electronic, in eV), and log10 of the rate constant per second at 200, 300 and 400 °C. All are for the bare face, and count from reactants that lie apart, so crowding changes them. A rate is the constant times each reactant's coverage, and a landing's is for one site at its dose's pressure. The bonds and the prefactor are rev-vdW-DF2's, and the prefactor goes with the electronic barrier at 300 °C. The lists of fastest steps rank only scissions, chosen transfers and desorption, and not additions or most other reverse steps, which may be faster.", "cycle": {"simulation": "rev-vdW-DF2's at 375 °C", "outcome": "self-limited growth", "its last cycle's balance for each Rh atom, to two figures, without traces but with side reactions, which an endless supply of gas can make huge": "10 RhF6(g) + 900000 HCHO(g) → Rh(s) + 3.5 RhF5(g) + 6.1 RhF4(g) + 900000 CO(g) + 1.6 F2(g) + 900000 H2(g) + 18 HF(g) + 0.078 F(g)", "doubt": "For its gases to leave at 375 °C, the model's crowding has to weaken their binding: RhF4's by at least 1.5 eV, RhF5's by at least 2.2 eV and F2's by at least 3.1 eV. On a real face they may stay, or react in another way.", "route": "One closed route along that cycle's net flows, for one unit of Rh. Others run beside it, so its net reaction needn't be the balance.", "net": {"reaction": "RhF6(g) + 3 HCHO(g) → Rh(s) + 3 CO(g) + 6 HF(g)", "electronic energy, and free energy at 200, 300 and 400 °C with each gas at 1 bar, in eV": {"rev-vdW-DF2": [-6.05, -9.55, -10.25, -10.95], "r²SCAN+rVV10": [-5.92, -9.42, -10.12, -10.82], "optB88-vdW": [-5.83, -9.33, -10.03, -10.73], "RPBE": [-6.3, -9.8, -10.5, -11.2]}, "agreement": "The functionals agree on the sign at 300 °C, where they differ by up to 0.47 eV, or 5% of its mean size.", "by_other_methods": {"about": "Enthalpy at 298 K, partly from measurement. The gases and the solid's free atoms are in each method, in Gaussians, with rev-vdW-DF2's vibrations. The atoms condense by their elements' measured enthalpies of sublimation (CRC Handbook, 2000), and a compound forms from its elements in rev-vdW-DF2. It has no spin–orbit coupling, whose lowering of a heavy atom would put deposition further downhill. No rate or simulation uses it. Against the tabulated enthalpies of 12 reductions of gaseous halides and oxides by H₂, the mean absolute error was 0.46 eV (20% of the mean size) in ωB97M-V, 0.55 (23%) in ωB97M(2) and 0.35 (15%) in CCSD(T). So ωB97M-V missed our pass mark (0.5 eV and 15%). On the 26 reactions by which the slabs' methods were checked, the mean absolute error was 0.72 eV (21% of the mean size) in ωB97M-V, 0.85 (25%) in ωB97M(2) and 0.32 (9.4%) in CCSD(T). On the 3 that burn ligands, the mean absolute error was 1.68 eV (2.7% of the mean size) in ωB97M-V, 1.68 (2.7%) in ωB97M(2) and 0.32 (2.1%) in CCSD(T) (on the 1 that gave a value). No scored case had Rh or Ir.", "enthalpy_at_25_°C_eV": {"CCSD(T)": -10.78, "ωB97M-V": -10.46, "ωB97M(2)": -9.75}}}, "doses": [{"dose": "RhF6", "sum": "RhF6(g) → Rh(s) + 6 F*", "steps": [{"step": "RhF6(g) → RhF6*", "rev-vdW-DF2": [-4.08, 0.0, 3.7, 3.7, 3.7], "r²SCAN+rVV10": [-4.72, 0.0, 3.7, 3.7, 3.7], "optB88-vdW": [-4.31, 0.0, 3.7, 3.7, 3.7], "RPBE": [-3.06, 0.0, 3.7, 3.7, 3.7]}, {"step": "RhF6* → RhF5* + F*", "rev-vdW-DF2": [-1.2, 0.32, 9.7, 10.2, 10.6], "r²SCAN+rVV10": [-1.62, 0.07, 12.3, 12.4, 12.4], "optB88-vdW": [-1.16, 0.3, 9.9, 10.4, 10.8], "RPBE": [-0.67, 0.77, 4.9, 6.2, 7.2], "bonds_at_the_saddle": "Rh–F 2.43 Å", "log10_prefactor": 13.0}, {"step": "RhF5* → RhF4* + F*", "rev-vdW-DF2": [-0.68, 0.43, 9.1, 9.8, 10.4], "r²SCAN+rVV10": [-0.82, 0.48, 8.5, 9.4, 10.0], "optB88-vdW": [-0.74, 0.42, 9.2, 10.0, 10.5], "RPBE": [-0.53, 0.44, 9.0, 9.8, 10.4], "bonds_at_the_saddle": "Rh–F 2.49 Å", "log10_prefactor": 13.7}, {"step": "RhF4* → RhF3* + F*", "rev-vdW-DF2": [0.14, 0.63, 6.8, 7.9, 8.7], "r²SCAN+rVV10": [0.33, 0.85, 4.5, 6.0, 7.1], "optB88-vdW": [0.23, 0.69, 6.1, 7.4, 8.3], "RPBE": [0.0, 0.45, 8.6, 9.5, 10.1], "bonds_at_the_saddle": "Rh–F 2.50 Å", "log10_prefactor": 13.5}, {"step": "RhF3* → RhF2* + F*", "rev-vdW-DF2": [-0.05, 0.5, 7.3, 8.3, 8.9], "r²SCAN+rVV10": [-0.18, 0.47, 7.7, 8.5, 9.1], "optB88-vdW": [-0.08, 0.46, 7.8, 8.6, 9.2], "RPBE": [0.1, 0.57, 6.6, 7.6, 8.4], "bonds_at_the_saddle": "Rh–F 1.99 Å", "log10_prefactor": 12.6}, {"step": "RhF2* → RhF* + F*", "note": "Its lowest proposed path had no saddle. Any further barrier is the height of a pose on that path over the lowest one.", "rev-vdW-DF2": [0.21, 0.4, 9.6, 10.4, 10.9], "r²SCAN+rVV10": [0.34, 0.61, 7.4, 8.5, 9.3], "optB88-vdW": [0.28, 0.46, 9.0, 9.9, 10.4], "RPBE": [0.1, 0.21, 11.7, 12.0, 12.3], "log10_prefactor": 13.9}, {"step": "RhF* → Rh* + F*", "rev-vdW-DF2": [0.64, 0.75, 4.7, 6.1, 7.0], "r²SCAN+rVV10": [0.53, 0.7, 5.2, 6.5, 7.4], "optB88-vdW": [0.6, 0.69, 5.3, 6.6, 7.5], "RPBE": [0.81, 0.83, 3.8, 5.3, 6.4], "bonds_at_the_saddle": "Rh–F 3.62 Å", "log10_prefactor": 12.7}, {"step": "Rh* → Rh(s)", "reaction_energy_eV": {"rev-vdW-DF2": -1.55, "r²SCAN+rVV10": -1.62, "optB88-vdW": -1.47, "RPBE": -1.36}}]}, {"dose": "HCHO", "sum": "3 HCHO(g) + 6 F* → 3 CO(g) + 6 HF(g)", "steps": [{"step": "HCHO(g) → HCHO*", "times": "3", "rev-vdW-DF2": [-1.13, 0.0, 5.2, 5.1, 5.1], "r²SCAN+rVV10": [-1.4, 0.0, 5.2, 5.1, 5.1], "optB88-vdW": [-1.11, 0.0, 5.2, 5.1, 5.1], "RPBE": [-0.34, 0.0, 3.7, 3.3, 3.1]}, {"step": "HCHO* → HCO* + H*", "times": "3", "rev-vdW-DF2": [-0.52, 0.13, 13.0, 13.0, 13.1], "r²SCAN+rVV10": [-0.57, 0.11, 13.0, 13.1, 13.1], "optB88-vdW": [-0.43, 0.22, 12.1, 12.3, 12.5], "RPBE": [-0.49, 0.14, 13.0, 13.0, 13.1], "bonds_at_the_saddle": "C–H 1.40 Å", "log10_prefactor": 14.2}, {"step": "HCO* → CO* + H*", "times": "3", "rev-vdW-DF2": [-1.08, 0.34, 10.3, 10.8, 11.2], "r²SCAN+rVV10": [-1.15, 0.31, 10.7, 11.2, 11.5], "optB88-vdW": [-1.01, 0.39, 9.8, 10.4, 10.9], "RPBE": [-1.15, 0.35, 10.2, 10.8, 11.2], "bonds_at_the_saddle": "C–H 1.19 Å", "log10_prefactor": 13.9}, {"step": "CO* → CO(g)", "times": "3", "rev-vdW-DF2": [2.1, 2.1, -5.7, -1.9, 0.7], "r²SCAN+rVV10": [2.3, 2.3, -7.8, -3.7, -0.8], "optB88-vdW": [2.0, 2.0, -4.6, -1.0, 1.5], "RPBE": [1.58, 1.58, -0.2, 2.7, 4.6], "log10_prefactor": 16.6}, {"step": "F* + H* → HF*", "times": "6", "rev-vdW-DF2": [0.21, 0.78, 6.0, 7.4, 8.3], "r²SCAN+rVV10": [0.47, 0.97, 3.9, 5.6, 6.9], "optB88-vdW": [0.2, 0.79, 5.9, 7.3, 8.3], "RPBE": [-0.13, 0.68, 7.0, 8.2, 9.0], "bonds_at_the_saddle": "F–H 1.39 Å", "log10_prefactor": 14.2}, {"step": "HF* → HF(g)", "times": "6", "rev-vdW-DF2": [0.19, 0.19, 11.6, 11.8, 12.0], "r²SCAN+rVV10": [0.25, 0.25, 11.0, 11.3, 11.5], "optB88-vdW": [0.21, 0.21, 11.4, 11.6, 11.8], "RPBE": [0.05, 0.05, 13.0, 13.0, 13.0], "log10_prefactor": 13.5}]}]}, "competing_reactions": {"fastest_steps_of_each_reactant_and_ligand": {"RhF6*": [{"step": "RhF6* → RhF5* + F*", "values": "as above"}, {"step": "RhF6* → RhF6(g)", "rev-vdW-DF2": [4.08, 4.08, -26.9, -19.5, -14.4], "r²SCAN+rVV10": [4.72, 4.72, -33.8, -25.2, -19.2], "optB88-vdW": [4.31, 4.31, -29.3, -21.5, -16.0], "RPBE": [3.06, 3.06, -16.1, -10.6, -6.7], "log10_prefactor": 16.3}], "HCHO*": [{"step": "HCHO* → HCO* + H*", "values": "as above"}, {"step": "HCHO* → HCHO(g)", "rev-vdW-DF2": [1.13, 1.13, 6.0, 7.9, 9.3], "r²SCAN+rVV10": [1.4, 1.4, 3.2, 5.6, 7.3], "optB88-vdW": [1.11, 1.11, 6.2, 8.1, 9.4], "RPBE": [0.34, 0.34, 13.0, 13.1, 13.1], "log10_prefactor": 17.9}, {"step": "HCHO* → CH2* + O*", "rev-vdW-DF2": [-0.33, 1.1, 2.1, 4.1, 5.5], "r²SCAN+rVV10": [-0.43, 1.14, 1.7, 3.7, 5.2], "optB88-vdW": [-0.24, 1.08, 2.3, 4.2, 5.6], "RPBE": [-0.23, 1.13, 1.8, 3.9, 5.3], "bonds_at_the_saddle": "C–O 2.04 Å", "log10_prefactor": 13.8}]}, "the_precursor_alone": {"about": "One dose and purge of the precursor on the clean face at 400 °C, in rev-vdW-DF2's simulation.", "gases_given_off_less_taken_up_per_nm2": {"RhF6(g)": -11, "RhF5(g)": 5.4, "RhF4(g)": 4.5, "F2(g)": 2.7, "F(g)": 0.16}, "left_on_each_nm2": {"F*": 14}, "doubt": "For its gases to leave at 400 °C, the model's crowding has to weaken their binding: RhF5's by at least 2.1 eV, RhF4's by at least 1.4 eV and F2's by at least 3.0 eV. On a real face they may stay, or react in another way.", "one_of_its_routes": "RhF6(g) → RhF5(g) + F*", "steps": [{"step": "RhF6(g) → RhF6*", "values": "as above"}, {"step": "RhF6* → RhF5* + F*", "values": "as above"}, {"step": "RhF5* → RhF5(g)", "rev-vdW-DF2": [4.71, 4.71, -31.2, -22.6, -16.6], "r²SCAN+rVV10": [5.53, 5.53, -40.0, -29.8, -22.8], "optB88-vdW": [4.84, 4.84, -32.6, -23.8, -17.6], "RPBE": [3.22, 3.22, -15.3, -9.5, -5.4], "log10_prefactor": 18.8}]}, "by_thermodynamics": {"about": "Each reactant's most favourable overall reaction by itself or with the film, whatever its rate, among the calculated solids and this network's gases, by rev-vdW-DF2's free energy at 300 °C.", "RhF6": {"reaction": "Rh(s) + RhF6(g) → 2 RhF3(s)", "electronic energy, and free energy at 200, 300 and 400 °C with each gas at 1 bar, in eV": {"rev-vdW-DF2": [-3.86, -2.72, -2.49, -2.27], "r²SCAN+rVV10": [-5.12, -3.97, -3.75, -3.53], "optB88-vdW": [-4.48, -3.33, -3.11, -2.88], "RPBE": [-2.43, -1.28, -1.06, -0.84]}, "agreement": "The functionals agree on the sign at 300 °C, where they differ by up to 2.69 eV, or 103% of its mean size."}, "HCHO": {"reaction": "HCHO(g) → 1/2 CO2(g) + 1/2 CH4(g)", "electronic energy, and free energy at 200, 300 and 400 °C with each gas at 1 bar, in eV": {"rev-vdW-DF2": [-1.35, -1.21, -1.19, -1.17], "r²SCAN+rVV10": [-1.45, -1.31, -1.29, -1.28], "optB88-vdW": [-1.33, -1.19, -1.17, -1.15], "RPBE": [-1.36, -1.22, -1.21, -1.19]}, "agreement": "The functionals agree on the sign at 300 °C, where they differ by up to 0.12 eV, or 10% of its mean size."}}, "decomposition_in_the_gas": {"method": "Single points in Gaussian bases in our DFT code, on PBE0-D3(BJ) structures, for the single steps that a search with the learned potential OrbMol-v2 found likeliest. Saddles have transition-state theory's rates, and bonds that break without one a ceiling, from rejoining at every collision. The rates are for 10 Pa of the vapour in 100 Pa of N2, and are forward ones alone, so less is lost where the products rejoin. Surfaces, chains and routes of several steps aren't counted, and can be far faster. Against 5 measured rates of silanes' and aluminium alkyls' eliminations at high pressure, the rates were off by a mean factor of 18.1 in ωB97M-V, 19.8 in PBE0-D3(BJ) and 86.0 in r²SCAN-D4. As free-energy barriers, in ωB97M-V, 8 differences between them of over 0.2 eV (0.68 on average) were 29% off, and 100% had the right sign. So ωB97M-V missed our pass mark (tenfold, with differences under 50% off and 85% right in sign). No transition metal's rate was checked, nor the slowing at low pressure. These rates aren't in the simulation.", "RhF6": {"fastest_at_400_°C": "RhF6 → RhF5 + F", "doubts": ["The total lacks RhF6 → RhF4 + F2, which has no rate but may be faster."], "log10 of a ceiling on the calculated channels' forward rate per second at 200, 300 and 400 °C": {"ωB97M-V": [-1.2, 1.2, 2.8], "PBE0-D3(BJ)": [-3.8, -0.8, 1.2], "r²SCAN-D4": [-11.2, -6.3, -3.1], "ωB97M(2)": [-4.0, -0.9, 1.1], "CCSD(T)": [-1.9, 0.7, 2.3]}}, "HCHO": {"fastest_at_400_°C": "HCHO → CO + H2", "log10 of the calculated channels' forward rate per second at 200, 300 and 400 °C": {"ωB97M-V": [-27.2, -20.6, -16.0], "PBE0-D3(BJ)": [-26.6, -20.1, -15.5], "r²SCAN-D4": [-25.1, -18.9, -14.5], "ωB97M(2)": [-28.1, -21.3, -16.5], "CCSD(T)": [-27.1, -20.5, -15.9]}}}}, "simulated_growth": {"about": "Simulated every 25 °C. Growth is the metal's atoms a nm² in the last cycle, and counts from 0.15. It's unlimited, as in chemical vapour deposition, if it's over 30 or if a dose of the precursor by itself still deposits over a quarter as much after 200 to 1,900 s of it, on the shared steps, which lack any traps or routes that this cycle's add. That deposit may then still be changing, by tenfold or more. What one reactant deposits otherwise is named at about that share, and etching is a net loss of the metal. Such rates assume an endless supply of gas. Self-limited growth needn't be saturated, since the cycle may clear the residues that stop a reactant by itself. A window is where growth is self-limited, the metal's share of the deposit is within 9 at.% of the film's, the precursor doesn't go on depositing with its residues, and no foreign solid is named. One is named only if it's favoured at the end of every dose (in unlimited growth, of the precursor's), among the elements and the incomplete set of compounds, nearly all binary, that were calculated. The face also has to hold over one atom a nm² of each of its foreign elements, even if only in whole ligands, so a solid may be favoured within a window too. Of several, the one that gains most for each of its atoms is named, though another may be more stable. Where the cycles swing, and no solid passes that test in all of them, one that passes it in over half of them is named. All four functionals put every checked deposition from a halide, a carbonyl or RuO4 too far uphill, by about half of its enthalpy's mean size, so a lack of growth, or etching, may be false even where they agree.", "doubt": "RhF4 or RhF5 leaves as fast as its vapour pressure in the model allows at 75 to 125 °C in rev-vdW-DF2; 150 to 200 °C in r²SCAN+rVV10; 125 to 175 °C in optB88-vdW. That rate is an upper bound, and the pressure can be several powers of ten off, so any etching, onset or end of growth there is unsure. At 125 °C in r²SCAN+rVV10 the cycles don't settle, but swing, and their mean is given. Such swings need the model's uniform layer, and may not be real. Up to 400 °C the film is etched as RhF4 in only some functionals (325 to 375 °C in RPBE), so that may be their error. Up to 400 °C the film is etched as RhF5 in only some functionals (400 °C in RPBE), so that may be their error. Near or below the simulated amounts of F*, DFT's layers rebuild the face or react, so their saturation is unsure, and a real face may go on reacting. Whether rev-vdW-DF2 has a window rests on which adsorbates are assumed to crowd each other.", "rev-vdW-DF2": {"outcomes": {"50 to 100 °C": "no growth of Rh, with solid RhF3 favoured", "125 °C": "self-limited growth", "150 °C": "no growth of Rh", "175 to 350 °C": "no growth of Rh, with solid RhF3 favoured", "375 to 525 °C": "self-limited growth", "550 °C": "no growth of Rh", "575 °C": "etching", "600 to 650 °C": "etching, with solid C favoured"}, "°C": [100, 150, 200, 250, 300, 350, 400], "Rh in a cycle": [0, 0, 0, 0, 0, 0, 0.83], "Rh from the precursor alone": [0, 0, 0, 0, 0, 0, 0], "at_100_°C_where_the_cycles_give_no_growth": {"left_on_each_nm2": {"RhF5*": 2.1, "RhF4*": 1.6}}}, "r²SCAN+rVV10": {"outcomes": {"50 to 100 °C": "no growth of Rh, with solid RhF3 favoured", "125 °C": "self-limited growth, with solid RhF3 favoured", "150 to 200 °C": "self-limited growth", "225 °C": "no growth of Rh, with solid RhF3 favoured", "250 to 325 °C": "no growth of Rh", "350 to 650 °C": "self-limited growth"}, "°C": [100, 150, 200, 250, 300, 350, 400], "Rh in a cycle": [0, 0, 0, 0.2, 0.54], "Rh from the precursor alone": [0, 0, 0, 0, 0, 0, 0], "where_the_layer_swings_from_cycle_to_cycle_so_that_the_last_ones'_mean_is_given": "125 to 150 and 225 °C", "at_100_°C_where_the_cycles_give_no_growth": {"left_on_each_nm2": {"RhF4*": 2.9, "H*": 0.79, "RhF3*": 0.71}, "most_limiting_step": "RhF5* → RhF5(g), in the dose and purge of HCHO. Its barrier on the bare face is 5.53 eV. Made ten times faster both ways, it raises the growth a few cycles later from 8.9e-06 to 0.00015, the most of 15 tried that pile up no residue. Over the last 20 of 200 more cycles the mean growth is 0.00025 with that haste, and 1.5e-05 without. The gas's vapour pressure may be what limits it."}}, "optB88-vdW": {"outcomes": {"50 to 150 °C": "no growth of Rh, with solid RhF3 favoured", "175 °C": "self-limited growth", "200 to 375 °C": "no growth of Rh, with solid RhF3 favoured", "400 to 525 °C": "self-limited growth", "550 °C": "no growth of Rh, with solid C favoured", "575 to 650 °C": "etching, with solid C favoured"}, "°C": [100, 150, 200, 250, 300, 350, 400], "Rh in a cycle": [0, 0, 0, 0, 0, 0, 0.78], "Rh from the precursor alone": [0, 0, 0, 0, 0, 0, 0], "at_150_°C_where_the_cycles_give_no_growth": {"left_on_each_nm2": {"RhF6*": 2.2, "RhF5*": 1.4, "F*": 1.0}}}, "RPBE": {"outcomes": {"50 to 300 °C": "no growth of Rh, with solid RhF3 favoured", "325 to 650 °C": "etching"}, "°C": [100, 150, 200, 250, 300, 350, 400], "Rh in a cycle": [0, 0, 0, 0, 0, -0.98, -1.3], "Rh from the precursor alone": [0, 0, 0, 0, 0, -1.6, -1.9], "still_changing_in_the_last_cycle": "525 °C", "at_300_°C_where_the_cycles_give_no_growth": {"left_on_each_nm2": {"F*": 12}}}, "rev-vdW-DF2, if every adsorbate crowds every other": {"50 to 475 °C": "no growth of Rh, with solid RhF3 favoured", "500 °C": "self-limited growth", "525 °C": "no growth of Rh", "550 to 650 °C": "etching, with solid C favoured"}, "rev-vdW-DF2, if a metal atom can join or leave the film with one halogen, as at a kink": {"50 to 100 °C": "no growth of Rh, with solid RhF3 favoured", "125 °C": "self-limited growth", "150 °C": "no growth of Rh", "175 to 325 °C": "no growth of Rh, with solid RhF3 favoured", "350 °C": "no growth of Rh", "375 to 575 °C": "etching", "600 to 650 °C": "etching, with solid C favoured"}}, "one_simulated_cycle": {"about": "Cycle 14 of rev-vdW-DF2's simulation at 375 °C, on each nm². Only the largest amounts are given.", "doses": [{"dose": "RhF6", "gases_given_off_less_taken_up": {"RhF6(g)": -8.1, "RhF4(g)": 4.7, "RhF5(g)": 2.7, "F2(g)": 1.2, "F(g)": 0.055}, "left_after_its_purge": {"F*": 14}}, {"dose": "HCHO", "gases_given_off_less_taken_up": {"HCHO(g)": -690000, "CO(g)": 690000, "H2(g)": 690000, "HF(g)": 14, "F2(g)": 0.021, "F(g)": 0.0057}, "left_after_its_purge": {}}]}, "simulated_window_up_to_400_°C": {"rev-vdW-DF2": "125 and 375 to 400 °C", "r²SCAN+rVV10": "150 to 200 and 350 to 400 °C", "optB88-vdW": "175 and 400 °C", "RPBE": "none", "agreement": "The functionals disagree on whether there is one.", "rev-vdW-DF2, if every adsorbate crowds every other": "none", "rev-vdW-DF2, if the steps whose tops weren't found have no barrier": "125 and 375 to 400 °C", "rev-vdW-DF2, if a metal atom can join or leave the film with one halogen, as at a kink": "125 °C", "caveat": "Within rev-vdW-DF2's window, a long dose of the precursor by itself favours solid RhF3. It might go on decomposing on that solid, which the model can't show, so a real window may end far lower.", "solids_within_a_cycle": "At 375 °C rev-vdW-DF2 favours solid RhF3 after RhF6, by 0.71 eV an atom; and C after HCHO, by 0.30 eV an atom. The model keeps such atoms on top, for another dose to remove, so a real film may be less pure, or that solid.", "self-limited growth, without the window's other conditions": {"rev-vdW-DF2": "125 and 375 to 400 °C", "r²SCAN+rVV10": "125 to 200 and 350 to 400 °C", "optB88-vdW": "175 and 400 °C", "RPBE": "none"}}}